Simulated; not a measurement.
{"series": "Core levels after a step on hydroxylated hexagonal La₂O₃(0001), with 10.0 OH per nm²: HfL₄ binds at O–H and loses L as HL", "what_changes": "the ligand L", "about": "These values are gathered from the members' own records, and the series may have further members that aren't given here. A pair of members is compared in the methods that have both. The methods disagree on it if two put it in opposite orders, each by more than any stated margin, and it's otherwise too close to tell if one is within that margin. Signs are counted likewise. A percentage is null where the mean size is within the margin. Agreement between methods doesn't show that they're right.", "quantities": [{"quantity": "Hf 4f7/2 binding energy from the clean face's vacuum level, in eV", "methods_and_checks": ["Plane-wave PAW DFT in VASP 6.6.1, as the difference of total energies with and without a core hole, corrected on a surface for the hole's periodic images. Each functional takes the same structure, which r²SCAN+rVV10 in our DFT code relaxed, mostly from a learned potential's proposal. Each element's binding energies are tied to one measured line, so the functionals' agreement on their size shows little, and it's their changes between members that test them. The runs have a frozen core, and on our test molecules r²SCAN's 2p shifts of Al, Si, P and S were on average 6 to 7% larger than all-electron PySCF's, by up to 0.6 eV, and some metals' were off by as large a share or more. A small shift whose initial- and final-state parts nearly cancel can be off by a larger one. A member with unlike atoms of an element gives the sort that its note names. Unless the quantity names an element, that atom can be of another element from one member to the next, as the one that binds comes first. Outside metals each face has its own zero, its vacuum level, so a change of binding energy between faces includes that of their potentials, and spectra wouldn't show it as it stands. Members can differ in their site and coverage, and their own records have the known errors."], "members": [{"member": "Cl", "note": "4f7/2 of Hf in Cl3Hf, bonded to 3 Cl, and to 3 O of the surface; its own record has a doubt; its sort is unchecked against measurements. Its energy was slow to settle, as La₂O₃'s is without a hole too.", "r²SCAN": 20.24, "HSE06": 20.27, "PBEsol": 19.86}, {"member": "NEtMe", "note": "4f7/2 of Hf in C9H24HfN3, bonded to 3 N, and to 2 O of the surface; its own record has a doubt; its sort is unchecked against measurements. Its energy was slow to settle, as La₂O₃'s is without a hole too.", "r²SCAN": 18.8, "HSE06": 18.8, "PBEsol": 18.51}, {"member": "NMe₂", "note": "4f7/2 of Hf in C6H18HfN3, bonded to 3 N, and to 3 O of the surface; its own record has a doubt; its sort is unchecked against measurements. Its energy was slow to settle, as La₂O₃'s is without a hole too.", "r²SCAN": 18.67, "HSE06": 18.68, "PBEsol": 18.36}], "agreement": {"margin": 0.1, "all methods": {"on_each_member's_sign": {"agree": 3, "disagree": 0}, "on_each_pair's_order": {"agree": 3, "disagree": 0}}, "HSE06 against r²SCAN": {"on_each_member's_sign": {"agree": 3, "disagree": 0}, "on_each_pair's_order": {"agree": 3, "disagree": 0}, "mean_difference": 0.0133, "mean_absolute_difference_as_percent_of_the_mean_size": 0.1, "mean_absolute_difference_in_changes_between_members_as_percent_of_their_mean_size": 1.9}, "PBEsol against r²SCAN": {"on_each_member's_sign": {"agree": 3, "disagree": 0}, "on_each_pair's_order": {"agree": 3, "disagree": 0}, "mean_difference": -0.327, "mean_absolute_difference_as_percent_of_the_mean_size": 1.7, "mean_absolute_difference_in_changes_between_members_as_percent_of_their_mean_size": 5.7}}}, {"quantity": "shift from the substrate's own line, of a surface atom that the species has changed, in eV", "methods_and_checks": ["Plane-wave PAW DFT in VASP 6.6.1, as the difference of total energies with and without a core hole, corrected on a surface for the hole's periodic images. Each functional takes the same structure, which r²SCAN+rVV10 in our DFT code relaxed, mostly from a learned potential's proposal. Each element's binding energies are tied to one measured line, so the functionals' agreement on their size shows little, and it's their changes between members that test them. The runs have a frozen core, and on our test molecules r²SCAN's 2p shifts of Al, Si, P and S were on average 6 to 7% larger than all-electron PySCF's, by up to 0.6 eV, and some metals' were off by as large a share or more. A small shift whose initial- and final-state parts nearly cancel can be off by a larger one. A member with unlike atoms of an element gives the sort that its note names. Unless the quantity names an element, that atom can be of another element from one member to the next, as the one that binds comes first. Outside metals each face has its own zero, its vacuum level, so a change of binding energy between faces includes that of their potentials, and spectra wouldn't show it as it stands. Members can differ in their site and coverage, and their own records have the known errors."], "members": [{"member": "Cl", "note": "1s of surface O bonded to 3 La, and to Hf of the species; its own record has a doubt; its sort is unchecked against measurements. Its energy was slow to settle, as La₂O₃'s is without a hole too.", "r²SCAN": 1.02, "HSE06": 1.07, "PBEsol": 0.92}, {"member": "NEtMe", "note": "1s of surface O bonded to 2 La, and to Hf of the species; its own record has a doubt; its sort is unchecked against measurements. Its energy was slow to settle, as La₂O₃'s is without a hole too.", "r²SCAN": 0.64, "HSE06": 0.66, "PBEsol": 0.53}, {"member": "NMe₂", "note": "1s of surface O bonded to 2 La, and to Hf of the species; its own record has a doubt; its sort is unchecked against measurements. Its energy was slow to settle, as La₂O₃'s is without a hole too.", "r²SCAN": 0.25, "HSE06": 0.26, "PBEsol": 0.17}], "agreement": {"margin": 0.1, "all methods": {"on_each_member's_sign": {"agree": 3, "disagree": 0}, "on_each_pair's_order": {"agree": 3, "disagree": 0}}, "HSE06 against r²SCAN": {"on_each_member's_sign": {"agree": 3, "disagree": 0}, "on_each_pair's_order": {"agree": 3, "disagree": 0}, "mean_difference": 0.0267, "mean_absolute_difference_as_percent_of_the_mean_size": 4.2, "mean_absolute_difference_in_changes_between_members_as_percent_of_their_mean_size": 5.2}, "PBEsol against r²SCAN": {"on_each_member's_sign": {"agree": 3, "disagree": 0}, "on_each_pair's_order": {"agree": 3, "disagree": 0}, "mean_difference": -0.0967, "mean_absolute_difference_as_percent_of_the_mean_size": 15.2, "mean_absolute_difference_in_changes_between_members_as_percent_of_their_mean_size": 3.9}}}, {"quantity": "N 1s binding energy from the clean face's vacuum level, in eV", "methods_and_checks": ["Plane-wave PAW DFT in VASP 6.6.1, as the difference of total energies with and without a core hole, corrected on a surface for the hole's periodic images. Each functional takes the same structure, which r²SCAN+rVV10 in our DFT code relaxed, mostly from a learned potential's proposal. Each element's binding energies are tied to one measured line, so the functionals' agreement on their size shows little, and it's their changes between members that test them. The runs have a frozen core, and on our test molecules r²SCAN's 2p shifts of Al, Si, P and S were on average 6 to 7% larger than all-electron PySCF's, by up to 0.6 eV, and some metals' were off by as large a share or more. A small shift whose initial- and final-state parts nearly cancel can be off by a larger one. A member with unlike atoms of an element gives the sort that its note names. Unless the quantity names an element, that atom can be of another element from one member to the next, as the one that binds comes first. Outside metals each face has its own zero, its vacuum level, so a change of binding energy between faces includes that of their potentials, and spectra wouldn't show it as it stands. Members can differ in their site and coverage, and their own records have the known errors."], "members": [{"member": "NEtMe", "note": "1s of N in C9H24HfN3, bonded to 2 C and Hf; its own record has a doubt; its sort is unchecked against measurements. Its energy was slow to settle, as La₂O₃'s is without a hole too.", "r²SCAN": 401.24, "HSE06": 401.29, "PBEsol": 401.37}, {"member": "NMe₂", "note": "1s of N in C6H18HfN3, bonded to 2 C and Hf; its own record has a doubt; its sort is unchecked against measurements. Its energy was slow to settle, as La₂O₃'s is without a hole too.", "r²SCAN": 400.97, "HSE06": 401.01, "PBEsol": 401.11}], "agreement": {"margin": 0.1, "all methods": {"on_each_member's_sign": {"agree": 2, "disagree": 0}, "on_each_pair's_order": {"agree": 1, "disagree": 0}}, "HSE06 against r²SCAN": {"on_each_member's_sign": {"agree": 2, "disagree": 0}, "on_each_pair's_order": {"agree": 1, "disagree": 0}, "mean_difference": 0.045, "mean_absolute_difference_as_percent_of_the_mean_size": 0.0, "mean_absolute_difference_in_changes_between_members_as_percent_of_their_mean_size": 3.7}, "PBEsol against r²SCAN": {"on_each_member's_sign": {"agree": 2, "disagree": 0}, "on_each_pair's_order": {"agree": 1, "disagree": 0}, "mean_difference": 0.135, "mean_absolute_difference_as_percent_of_the_mean_size": 0.0, "mean_absolute_difference_in_changes_between_members_as_percent_of_their_mean_size": 3.7}}}, {"quantity": "C 1s binding energy from the clean face's vacuum level, in eV", "methods_and_checks": ["Plane-wave PAW DFT in VASP 6.6.1, as the difference of total energies with and without a core hole, corrected on a surface for the hole's periodic images. Each functional takes the same structure, which r²SCAN+rVV10 in our DFT code relaxed, mostly from a learned potential's proposal. Each element's binding energies are tied to one measured line, so the functionals' agreement on their size shows little, and it's their changes between members that test them. The runs have a frozen core, and on our test molecules r²SCAN's 2p shifts of Al, Si, P and S were on average 6 to 7% larger than all-electron PySCF's, by up to 0.6 eV, and some metals' were off by as large a share or more. A small shift whose initial- and final-state parts nearly cancel can be off by a larger one. A member with unlike atoms of an element gives the sort that its note names. Unless the quantity names an element, that atom can be of another element from one member to the next, as the one that binds comes first. Outside metals each face has its own zero, its vacuum level, so a change of binding energy between faces includes that of their potentials, and spectra wouldn't show it as it stands. Members can differ in their site and coverage, and their own records have the known errors."], "members": [{"member": "NEtMe", "note": "1s of C in C9H24HfN3, bonded to 2 H, N and C; its own record has a doubt; its sort is unchecked against measurements. Its energy was slow to settle, as La₂O₃'s is without a hole too.", "r²SCAN": 289.41, "HSE06": 289.45, "PBEsol": 289.36}, {"member": "NMe₂", "note": "1s of C in C6H18HfN3, bonded to 3 H and N; its own record has a doubt; its sort is unchecked against measurements. Its energy was slow to settle, as La₂O₃'s is without a hole too.", "r²SCAN": 288.93, "HSE06": 288.95, "PBEsol": 288.86}], "agreement": {"margin": 0.1, "all methods": {"on_each_member's_sign": {"agree": 2, "disagree": 0}, "on_each_pair's_order": {"agree": 1, "disagree": 0}}, "HSE06 against r²SCAN": {"on_each_member's_sign": {"agree": 2, "disagree": 0}, "on_each_pair's_order": {"agree": 1, "disagree": 0}, "mean_difference": 0.03, "mean_absolute_difference_as_percent_of_the_mean_size": 0.0, "mean_absolute_difference_in_changes_between_members_as_percent_of_their_mean_size": 4.2}, "PBEsol against r²SCAN": {"on_each_member's_sign": {"agree": 2, "disagree": 0}, "on_each_pair's_order": {"agree": 1, "disagree": 0}, "mean_difference": -0.06, "mean_absolute_difference_as_percent_of_the_mean_size": 0.0, "mean_absolute_difference_in_changes_between_members_as_percent_of_their_mean_size": 4.2}}}]}